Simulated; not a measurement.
{"property": "XPS core-level shifts at a defect", "host": "hexagonal La₂O₃", "formula": "La2O3", "space_group": "P-3m1", "defect": "Bi on a site of La", "symbol": "Bi_La(-2)", "charge": -2, "series": ["Core-level shifts of Bi in hexagonal La₂O₃", "Core-level shifts of the host's atoms around a guest on a site of La in hexagonal La₂O₃"], "method": "Every value is calculated by DFT, and not measured, in the plane-wave PAW program VASP 6.6.1. The cell has 120 sites, on a lattice from r²SCAN in our DFT code, with one mean-value k-point, a cutoff of 410 eV and the PAW files Bi_d, La and O. The start is the lowest state of this charge in an earlier search of many sites, shapes and spins, in r²SCAN and HSE06. Its relaxation is in the meta-GGA r²SCAN, as a closed shell. That state's bonds, charges and core levels are used to choose at most three atoms, within 5.5 Å of the defect. On that structure, r²SCAN, the screened hybrid HSE06 and the GGA PBEsol give each one's binding energy as the difference of two total energies (ΔSCF), without and with a whole core hole. Its electron leaves the cell, the valence electrons relax, and the atoms and the other core electrons are held. The hole has no spin, and there is no spin–orbit coupling. Such an energy holds a constant of the PAW file, so only its shift is given, from a reference in the same supercell. Our own code aligns each cell with the perfect one by its far atoms' core levels, and takes out the potential of a charged defect's images, as Kumagai and Oba's point charges (Phys. Rev. B 89, 195205) in the crystal's calculated static permittivity. Bader charges are from critic2, with the smooth valence density summed in the whole density's basins, so they can differ from all-electron ones. The warm-ups start from neutral atoms' density, which in a charged cell draws a harmless warning from VASP's mixer (BRMIX).", "definitions": "A positive shift is to a higher binding energy. It's that between two peaks of one sample, with one Fermi level, in the limit of few defects. A defect that moves the Fermi level also moves all the peaks together, which isn't counted. A charged defect's own potential is counted, with no screening by free carriers or by a nearby defect of the other sign. The initial-state part is from the Kohn–Sham core level in the ground state, and the screening part is the rest, which is negative where the electrons screen the hole better than at the reference. The final state is the one that an SCF with a closed shell reached, and there are no satellites, widths or intensities. Few atoms lie beside a dilute defect, so a shift doesn't show that its peak could be seen. A small v is a vacancy.", "lab_check": "This method missed its lab check, whose mark was a mean miss of 25%. On 36 shifts of a host's atom with one or two known bonds changed, r²SCAN's mean miss was 0.63 eV, or 56% of the measured shifts' mean size (59% in HSE06 and 52% in PBEsol). Of the 34 that were measured at 0.3 eV or more, it gave 33 the right sign and 1 almost no shift, but it gave the smaller shift of Si–H in silicon the wrong sign. All are lines of O, C, Si, Ge or As, so no metal's line was checked, and none was measured at a lone defect in a bulk crystal. They are of the same bond at a surface, at an interface or in a film, where its strain, screening and charge differ. Our shift was too large in 13 of the 14 where our defect was charged (mostly O–H), and too small in 15 of the 22 where it was neutral. On 6 shifts between two forms of a guest, mostly in heavily doped or implanted samples, r²SCAN's mean miss was 2.55 eV (89%), with every sign right. Most of that miss is from two shifts in SiO₂ between forms of opposite charge, which it made about 2.5 times too large.", "known_error": "In our tests in r²SCAN, a cell about twice as large moved 35 shifts at 16 charged defects by a mean 0.02 eV (1.5% of their mean size) and at most 0.08, and 12 shifts at 6 neutral ones by a mean 0.04 eV (6%) and at most 0.15, at a deep defect in silicon. A cutoff of 600 eV with harder PAW files for the light elements moved 20 shifts by a mean 0.01 eV (0.7%). Like atoms' core levels in the perfect cells differ by up to 0.04 eV, and mostly by under 0.01, so a shift of under 0.1 eV means little. Searching 47 defects again, with three times the random moves, found a state that was over 0.1 eV lower at 5 of their 154 stable charges (3%), all in oxides.", "notes": ["In the search for starts, the same atoms had a lower state as another defect, so this one is metastable.", "Bi's PAW file holds its 5s and 5p shells frozen. It wasn't tested, but in our tests on gas molecules such files made W's and Pt's 4f shifts 31 and 4% larger than all-electron ΔSCF's in PySCF."], "lines": [{"line": "Bi 4f", "atom": "Bi1", "which": "the defect's own Bi", "neighbours_in_r²SCAN": "4 O at 2.34 to 2.48 Å", "Bader_charge_in_r²SCAN_e": 0.75, "against": "the line of Bi_La(0) in the same crystal", "shift_eV": {"r²SCAN": -1.66, "HSE06": -1.79, "PBEsol": -1.51}, "agreement_between_methods": "The three methods agree on the sign. They span 0.28 eV, or 17% of their mean size.", "parts_in_r²SCAN_eV": {"initial_state": -1.33, "screening": -0.33}, "alignment_and_images_included_in_r²SCAN_eV": -0.2, "reference_sites_in_r²SCAN": [{"neighbours": "4 O at 2.20 to 2.26 Å", "Bader_charge_e": 1.81}]}, {"line": "O 1s", "atom": "O5", "which": "the O whose bonds the defect changes most, or one of several such, which is on or near a site of its own, 2.5 Å from the nearest part of the defect", "neighbours_in_r²SCAN": "1 Bi at 2.48 Å and 5 La at 2.54 to 2.77 Å", "Bader_charge_in_r²SCAN_e": -1.39, "against": "the line of O on the same kind of site in the perfect crystal", "shift_eV": {"r²SCAN": 0.05, "HSE06": 0.03, "PBEsol": 0.08}, "shift_from_the_mean_line_of_all_its_sites_eV": {"r²SCAN": -0.21, "HSE06": -0.23, "PBEsol": -0.18}, "agreement_between_methods": "The three methods agree that it's within 0.1 eV of zero. They span 0.05 eV.", "parts_in_r²SCAN_eV": {"initial_state": 0.23, "screening": -0.18}, "alignment_and_images_included_in_r²SCAN_eV": -0.21, "reference_sites_in_r²SCAN": [{"is_this_atom's": true, "share": 0.33, "neighbours": "6 La at 2.73 Å", "Bader_charge_e": -1.44, "shift_from_the_mean_eV": -0.26}, {"share": 0.67, "neighbours": "4 La at 2.37 to 2.45 Å", "Bader_charge_e": -1.36, "shift_from_the_mean_eV": 0.13}]}, {"line": "O 1s", "atom": "O8", "which": "of the O at and around the defect, the one with the largest initial-state shift, which is on or near a site of its own, 3.4 Å from the nearest part of the defect", "neighbours_in_r²SCAN": "3 La at 2.26 to 2.34 Å", "Bader_charge_in_r²SCAN_e": -1.34, "against": "the line of O on the same kind of site in the perfect crystal", "shift_eV": {"r²SCAN": -0.66, "HSE06": -0.72, "PBEsol": -0.65}, "shift_from_the_mean_line_of_all_its_sites_eV": {"r²SCAN": -0.53, "HSE06": -0.58, "PBEsol": -0.52}, "agreement_between_methods": "The three methods agree on the sign. They span 0.07 eV, or 10% of their mean size.", "parts_in_r²SCAN_eV": {"initial_state": -0.59, "screening": -0.07}, "alignment_and_images_included_in_r²SCAN_eV": -0.2, "reference_sites_in_r²SCAN": [{"share": 0.33, "neighbours": "6 La at 2.73 Å", "Bader_charge_e": -1.44, "shift_from_the_mean_eV": -0.26}, {"is_this_atom's": true, "share": 0.67, "neighbours": "4 La at 2.37 to 2.45 Å", "Bader_charge_e": -1.36, "shift_from_the_mean_eV": 0.13}]}], "structure_in_r²SCAN": {"shape": "One Bi lies 0.89 Å from a 7-fold site of La, with 4 O at 2.34 to 2.48 Å.", "largest_force_eV_per_Å": 0.03, "nearest_and_most_shifted_atoms": {"columns": "atom, x, y and z (Å from the defect's middle), Bader charge (e), and initial-state shift (eV; Bi 4f, La 3d and O 1s) from its own site in the perfect crystal, or for one of the defect's own atoms from its reference", "rows": ["Bi1 0.000 0.000 0.000 +0.75 -1.33", "O2 0.807 -2.169 -0.327 -1.34 -0.08", "O3 -1.479 1.787 -0.313 -1.34 -0.08", "O4 0.759 0.443 -2.311 -1.36 -0.08", "O5 -1.378 -0.809 1.894 -1.39 +0.23", "La6 -1.330 -3.017 0.261 +2.02 -0.27", "La7 -3.279 0.353 0.269 +2.02 -0.26", "O8 2.905 1.668 -0.417 -1.34 -0.59", "La9 -1.301 1.567 -2.770 +2.06 -0.04", "La10 0.709 -1.904 -2.779 +2.06 -0.04", "O11 2.999 -0.928 1.922 -1.42 -0.47", "O12 0.731 3.057 1.931 -1.42 -0.47", "La13 0.768 -1.847 3.269 +2.09 +0.04", "La14 -1.224 1.589 3.271 +2.08 +0.05", "O15 -3.327 -1.921 -0.377 -1.37 -0.17", "O16 -3.274 0.413 -2.163 -1.37 -0.13", "La17 -1.187 3.932 0.329 +2.07 -0.40", "La18 2.801 -3.007 0.330 +2.07 -0.42", "La19 2.738 1.565 -2.750 +2.06 -0.35", "La20 2.636 3.802 0.294 +2.07 -0.33", "La21 4.612 0.365 0.300 +2.07 -0.31"]}, "references": {"Bi_La(0)": "One Bi lies on a 7-fold site of La, with 4 O at 2.20 to 2.26 Å."}, "primitive_cell_Å": ["3.9352 0.0000 0.0000", "-1.9676 3.4080 0.0000", "0.0000 0.0000 6.1270"], "supercell_matrix": [[2, 4, 0], [2, -2, 0], [-1, -2, -2]], "nearest_image_Å": 13.6}, "run_times": ["r²SCAN relaxation in VASP, with core levels and a triplet's single point, 2 runs (120 atoms): 2,751 to 3,350 s each on 16 vCPUs (AMD EPYC, Intel Xeon).", "r²SCAN relaxation of the perfect cell in VASP, with core levels (120 atoms): 1,021 s on 16 vCPUs (AMD EPYC).", "r²SCAN single point in VASP, and its Bader charges in critic2, 3 runs (120 atoms): 481 to 2,973 s each on 16 vCPUs (AMD EPYC).", "r²SCAN single points without a core hole and with each, in VASP, from a semilocal warm-up, 3 runs (120 atoms): 2,306 to 4,306 s each on 16 vCPUs (AMD EPYC).", "HSE06 single point without a core hole, in VASP, from a semilocal warm-up, 3 runs (120 atoms): 1,185 to 1,659 s each on 16 vCPUs (AMD EPYC, Intel Xeon).", "HSE06 single point with a core hole, in VASP, from a semilocal warm-up, 6 runs (120 atoms): 1,027 to 1,810 s each on 16 vCPUs (AMD EPYC, Intel Xeon).", "PBEsol single points without a core hole and with each, in VASP, from a semilocal warm-up, 3 runs (120 atoms): 366 to 1,007 s each on 16 vCPUs (AMD EPYC, Intel Xeon).", "PBEsol single point without a core hole, in VASP, from a semilocal warm-up (120 atoms): 292 s on 16 vCPUs (AMD EPYC)."]}